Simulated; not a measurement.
{"material": "amorphous SiO₂/largely crystalline HfO₂ with an oxide layer of 50% Ba and 50% Ca", "family": "dipole layers between amorphous silica and largely crystalline hafnia", "design": {"dopant": "Ca", "codopant": "Ba", "share": 50}, "added_cations_1e14_per_cm2": {"Ba": 3.63, "Ca": 3.63}, "method": "Learned potentials made this structure. NEP89 quenched the two films, and PET-MAD relaxed them, and then, with every mass set to 25 u, melted the middle of the stack at 5000 K, held it at 3200 K for 4.5 ps, cooled it to 1400 K in 9 ps and then to 100 K, and relaxed it. r²SCAN at 500 eV (PAW, Γ point, dipole correction) then relaxed it for up to 12 steps, towards 0.12 eV/Å. Atoms tagged 0 stayed where the potentials put them, and those tagged 2 moved as one body. The undoped stacks' and crystalline oxides' values were calculated beforehand in the DFT code, with the same PAW files. A threshold shift is the vacuum step of a blank, which is the same stack with a layer of HfO₂, less this stack's.", "check_against_measurements": "This method missed its check: for six elements, differences between mean shifts were 0.32 V off, where 0.25 was allowed and predicting no change gives 0.44. That supports a large change's direction, and not its size. The other quantities are unchecked. No measured shift was compared for Ba. No measured shift was compared for Ca.", "limits": "There is no silicon channel, gate metal or fixed charge, and the layer was put at the interface by hand. The potentials have no explicit long-range electrostatics. PET-MAD's energies favour large dipoles more than r²SCAN's do, so it probably exaggerates differences between layers. The slab's free faces can set its gap. The melt's height is fixed by an assumed volume for each oxide, which the added thickness mostly repeats.", "note": "This is one small glass. Its step scatters from glass to glass by 0.6 to 1.2 V, depending on the layer, so only the mean of many is a prediction. A state's shares are as the DFT code divides it among the atoms, and another division would give other shares.", "zero_of_the_shifts": "The blank only adds HfO₂ to HfO₂, which should shift nothing, yet its vacuum step lies 0.26 ± 0.05 V from that of the stack with no layer, for an unknown cause. So the zero of these shifts is unsure by about that much, and those from the blank were mostly more negative than the measured ones.", "threshold_shift_of_all_cells_V": {"mean": -1.093, "standard_error": 0.077, "cells": 128, "mean_from_the_stack_with_no_layer": -0.828}, "r2SCAN": {"vacuum_step_hafnia_less_silica_eV": 0.271, "slab_gap_eV": 3.676, "highest_filled_state_shares": {"O": 0.94, "Si": 0.0, "Hf": 0.05, "Ba": 0.0, "Ca": 0.01}, "lowest_empty_state_shares": {"O": 0.64, "Si": 0.22, "Hf": 0.06, "Ba": 0.04, "Ca": 0.05}, "threshold_shift_V": -1.821, "largest_force_left_eV_per_angstrom": 0.096, "dopants": {"Ba": {"effective_coordination_number": 6.25, "oxygen_bond_angstrom": 2.761, "share_of_its_oxygens_on_Si": 0.45, "share_of_its_oxygens_on_Hf": 0.6}, "Ca": {"effective_coordination_number": 4.49, "oxygen_bond_angstrom": 2.285, "share_of_its_oxygens_on_Si": 0.13, "share_of_its_oxygens_on_Hf": 0.8}}, "Si_O_Si_bridges": 44, "oxygens_on_one_Si": 8, "O_O_bonds": 0}, "structure_from_the_learned_potentials": {"cell_angstrom": [10.5, 10.5, 29.0], "elements": "O O Si O O O O O O O Si O O O Si Si O O Si Si O O Si Si O O Si O Si Si O Si Si Si Si Si O Si Si O Si O Si O O O O O Si O O O O O O Si O O O O O O O Si O O Si O O O O O Hf O O Hf O O O O O Hf Hf Hf O Hf O O O O Hf O O O Hf O O Hf Hf O O O O O O O Hf O O O Hf Hf Hf O O O O O O O O Hf O O O Hf Hf Hf O Hf O Hf O O Hf O O O O Hf Hf Hf O O O O O O Ba Ca Ca O O Ba O Ba O Ca Ba Ca", "tags": "0101110100101101000010010111110001110000000001010000111101111101111110002112122122111122222122111122112112122111211221212211211212222112112212211111111111111111", "positions_angstrom": [[8.918, 8.432, 8.246], [4.538, 0.09, 14.755], [9.775, 1.052, 7.012], [8.028, 10.148, 9.95], [0.324, 9.744, 9.932], [5.71, 0.545, 10.95], [4.837, 8.443, 7.844], [1.668, 8.666, 12.911], [6.283, 1.078, 8.46], [0.777, 1.049, 6.425], [5.877, 7.761, 12.979], [5.702, 6.305, 5.415], [3.529, 0.368, 12.242], [5.001, 6.526, 9.84], [7.134, 6.383, 6.288], [3.468, 0.859, 13.856], [3.78, 4.45, 5.16], [2.109, 9.531, 5.3], [1.842, 8.138, 6.141], [5.511, 2.351, 7.814], [1.987, 0.596, 14.497], [2.535, 3.349, 7.114], [4.111, 5.93, 5.811], [8.098, 3.731, 10.316], [6.579, 3.515, 7.591], [9.403, 9.687, 12.697], [0.621, 0.875, 9.714], [4.042, 4.602, 11.39], [8.997, 8.184, 12.361], [9.281, 9.12, 9.68], [4.159, 5.885, 7.435], [8.142, 3.76, 7.313], [2.794, 3.078, 8.683], [0.069, 2.94, 11.978], [2.402, 4.832, 11.085], [1.297, 7.139, 12.723], [8.94, 2.442, 6.713], [2.239, 0.499, 5.998], [9.228, 8.556, 6.655], [8.087, 7.658, 5.886], [5.133, 6.892, 8.278], [8.111, 5.044, 6.288], [3.501, 2.99, 5.85], [4.367, 2.756, 8.883], [4.866, 2.257, 6.34], [0.194, 1.632, 11.041], [2.849, 6.98, 5.492], [6.692, 4.536, 10.696], [3.508, 9.333, 8.173], [3.264, 0.193, 7.279], [6.653, 6.576, 7.83], [2.259, 8.384, 7.71], [9.061, 7.934, 10.758], [1.888, 6.347, 11.368], [1.459, 3.828, 11.946], [4.432, 10.021, 11.213], [0.204, 7.961, 6.198], [2.296, 4.362, 9.528], [7.568, 2.199, 10.474], [5.758, 6.232, 12.369], [5.104, 8.722, 11.91], [10.429, 2.329, 13.435], [8.663, 4.085, 8.824], [6.946, 0.81, 9.92], [3.676, 9.702, 9.776], [9.314, 3.868, 11.388], [5.389, 5.487, 11.011], [1.935, 1.717, 9.177], [1.686, 6.198, 13.986], [9.102, 10.183, 6.403], [2.8, 1.732, 5.067], [9.939, 0.973, 8.632], [10.353, 8.031, 23.506], [1.624, 2.619, 20.096], [8.48, 2.76, 19.758], [6.853, 2.783, 23.509], [1.519, 7.908, 19.669], [1.606, 4.076, 23.88], [3.353, 1.308, 22.119], [8.822, 6.893, 16.449], [10.351, 9.282, 21.923], [3.353, 2.782, 23.506], [8.909, 1.145, 18.656], [10.474, 9.137, 19.884], [10.466, 10.334, 18.212], [8.437, 6.314, 18.362], [8.603, 1.637, 23.933], [3.353, 6.558, 22.121], [6.854, 6.558, 22.12], [8.602, 9.326, 23.881], [8.603, 5.445, 22.408], [9.444, 0.559, 15.413], [10.354, 6.56, 22.117], [1.602, 1.635, 23.931], [10.462, 6.506, 15.258], [3.516, 7.652, 18.065], [4.958, 7.843, 20.158], [10.405, 3.892, 19.764], [3.353, 8.032, 23.508], [5.103, 1.636, 23.932], [4.93, 10.456, 20.217], [10.067, 7.05, 12.955], [10.352, 1.309, 22.12], [5.346, 7.646, 14.457], [6.694, 7.492, 18.064], [5.104, 6.886, 23.933], [3.41, 3.652, 19.692], [6.852, 9.281, 21.924], [10.352, 4.033, 21.926], [7.433, 0.301, 17.743], [5.085, 6.537, 18.751], [0.182, 10.265, 14.123], [6.854, 8.03, 23.508], [1.654, 10.455, 20.281], [3.04, 10.337, 18.036], [5.099, 4.076, 23.881], [8.6, 4.078, 23.883], [0.133, 8.64, 15.267], [6.853, 1.308, 22.121], [5.212, 2.717, 19.441], [8.605, 6.885, 23.933], [5.103, 0.195, 22.408], [8.79, 0.008, 20.282], [9.028, 8.044, 19.125], [3.353, 4.032, 21.923], [1.645, 1.227, 18.592], [6.767, 3.855, 19.857], [1.602, 0.196, 22.405], [5.145, 5.154, 20.31], [5.103, 5.446, 22.408], [5.102, 9.326, 23.881], [8.602, 0.197, 22.408], [6.853, 4.031, 21.925], [6.829, 4.927, 18.128], [3.46, 9.2, 19.721], [1.601, 9.326, 23.879], [1.447, 6.364, 16.543], [8.54, 5.27, 20.247], [3.353, 9.28, 21.923], [10.353, 2.782, 23.509], [1.837, 6.316, 18.476], [1.602, 5.446, 22.408], [1.602, 6.885, 23.933], [10.45, 2.461, 18.151], [7.521, 7.919, 13.0], [6.794, 3.268, 14.26], [9.772, 4.682, 15.096], [3.73, 2.457, 13.83], [6.852, 5.542, 15.165], [8.843, 9.223, 16.605], [8.791, 2.639, 14.861], [3.499, 5.136, 18.315], [10.352, 5.373, 18.392], [1.808, 3.627, 15.092], [2.915, 2.597, 17.882], [5.043, 1.28, 17.081], [1.645, 5.125, 20.212], [6.806, 9.216, 19.67], [3.088, 8.465, 15.485], [5.591, 2.638, 12.647]]}, "structure_after_r2SCAN": {"cell_angstrom": [10.5, 10.5, 29.0], "elements": "O O Si O O O O O O O Si O O O Si Si O O Si Si O O Si Si O O Si O Si Si O Si Si Si Si Si O Si Si O Si O Si O O O O O Si O O O O O O Si O O O O O O O Si O O Si O O O O O Hf O O Hf O O O O O Hf Hf Hf O Hf O O O O Hf O O O Hf O O Hf Hf O O O O O O O Hf O O O Hf Hf Hf O O O O O O O O Hf O O O Hf Hf Hf O Hf O Hf O O Hf O O O O Hf Hf Hf O O O O O O Ba Ca Ca O O Ba O Ba O Ca Ba Ca", "tags": "0101110100101101000010010111110001110000000001010000111101111101111110002112122122111122222122111122112112122111211221212211211212222112112212211111111111111111", "positions_angstrom": [[8.918, 8.432, 8.246], [4.579, 0.124, 14.666], [9.775, 1.052, 7.012], [8.027, 10.145, 9.937], [0.331, 9.746, 9.915], [5.71, 0.536, 10.94], [4.837, 8.443, 7.844], [1.672, 8.68, 12.815], [6.283, 1.078, 8.46], [0.777, 1.049, 6.425], [5.88, 7.766, 12.958], [5.702, 6.305, 5.415], [3.51, 0.403, 12.203], [5.004, 6.525, 9.834], [7.134, 6.383, 6.288], [3.458, 0.882, 13.827], [3.78, 4.45, 5.16], [2.109, 9.531, 5.3], [1.842, 8.138, 6.141], [5.511, 2.351, 7.814], [2.0, 0.566, 14.489], [2.535, 3.349, 7.114], [4.111, 5.93, 5.811], [8.1, 3.731, 10.322], [6.579, 3.515, 7.591], [9.403, 9.678, 12.638], [0.623, 0.879, 9.714], [4.039, 4.599, 11.366], [9.005, 8.17, 12.324], [9.286, 9.124, 9.679], [4.159, 5.885, 7.435], [8.142, 3.76, 7.313], [2.794, 3.078, 8.683], [0.08, 2.944, 11.978], [2.403, 4.833, 11.064], [1.317, 7.148, 12.662], [8.94, 2.442, 6.713], [2.239, 0.499, 5.998], [9.228, 8.556, 6.655], [8.087, 7.658, 5.886], [5.133, 6.892, 8.278], [8.111, 5.044, 6.288], [3.501, 2.99, 5.85], [4.367, 2.756, 8.883], [4.866, 2.257, 6.34], [0.183, 1.64, 11.03], [2.849, 6.98, 5.492], [6.693, 4.537, 10.682], [3.508, 9.333, 8.173], [3.264, 0.193, 7.279], [6.653, 6.576, 7.83], [2.259, 8.384, 7.71], [9.062, 7.912, 10.721], [1.894, 6.352, 11.307], [1.465, 3.825, 11.914], [4.42, 10.028, 11.21], [0.204, 7.961, 6.198], [2.294, 4.37, 9.504], [7.577, 2.196, 10.463], [5.741, 6.233, 12.359], [5.091, 8.72, 11.892], [10.448, 2.326, 13.429], [8.663, 4.085, 8.824], [6.947, 0.809, 9.922], [3.666, 9.706, 9.769], [9.313, 3.866, 11.394], [5.389, 5.482, 11.005], [1.938, 1.717, 9.171], [1.717, 6.205, 13.911], [9.102, 10.183, 6.403], [2.8, 1.732, 5.067], [9.939, 0.973, 8.632], [10.388, 8.059, 23.396], [1.655, 2.648, 19.984], [8.518, 2.796, 19.642], [6.887, 2.811, 23.398], [1.542, 7.943, 19.547], [1.64, 4.104, 23.77], [3.387, 1.336, 22.008], [8.832, 6.892, 16.339], [10.386, 9.31, 21.812], [3.387, 2.809, 23.396], [8.94, 1.174, 18.551], [10.504, 9.173, 19.778], [10.492, 10.369, 18.106], [8.48, 6.334, 18.271], [8.638, 1.665, 23.822], [3.387, 6.586, 22.01], [6.888, 6.586, 22.01], [8.636, 9.354, 23.77], [8.638, 5.473, 22.297], [9.445, 0.551, 15.335], [10.388, 6.588, 22.006], [1.636, 1.663, 23.82], [10.481, 6.493, 15.187], [3.549, 7.678, 17.964], [4.989, 7.872, 20.053], [10.439, 3.906, 19.655], [3.388, 8.06, 23.397], [5.137, 1.663, 23.822], [4.955, 10.49, 20.063], [10.084, 7.041, 12.901], [10.387, 1.337, 22.01], [5.372, 7.667, 14.445], [6.73, 7.521, 17.96], [5.138, 6.913, 23.822], [3.444, 3.685, 19.583], [6.886, 9.309, 21.814], [10.386, 4.06, 21.816], [7.474, 0.337, 17.639], [5.118, 6.576, 18.648], [0.183, 10.269, 14.065], [6.889, 8.058, 23.397], [1.682, 10.486, 20.169], [3.04, 10.345, 17.914], [5.133, 4.104, 23.771], [8.634, 4.106, 23.772], [0.147, 8.636, 15.186], [6.888, 1.336, 22.01], [5.243, 2.756, 19.33], [8.64, 6.913, 23.822], [5.137, 0.223, 22.297], [8.82, 0.039, 20.169], [9.076, 8.084, 18.973], [3.387, 4.06, 21.812], [1.667, 1.25, 18.483], [6.798, 3.888, 19.749], [1.636, 0.224, 22.295], [5.179, 5.186, 20.194], [5.137, 5.474, 22.298], [5.137, 9.354, 23.77], [8.636, 0.225, 22.297], [6.887, 4.059, 21.814], [6.876, 4.948, 18.005], [3.487, 9.227, 19.619], [1.635, 9.354, 23.768], [1.475, 6.362, 16.453], [8.56, 5.31, 20.132], [3.388, 9.308, 21.813], [10.388, 2.81, 23.398], [1.876, 6.343, 18.385], [1.636, 5.474, 22.298], [1.636, 6.913, 23.822], [10.485, 2.496, 18.014], [7.525, 7.902, 12.944], [6.806, 3.294, 14.215], [9.802, 4.663, 15.055], [3.683, 2.483, 13.812], [6.831, 5.559, 15.172], [8.844, 9.219, 16.535], [8.782, 2.641, 14.848], [3.538, 5.159, 18.191], [10.389, 5.388, 18.295], [1.796, 3.588, 15.212], [2.937, 2.622, 17.761], [5.068, 1.254, 17.046], [1.69, 5.152, 20.095], [6.837, 9.242, 19.574], [3.085, 8.504, 15.449], [5.566, 2.605, 12.669]]}, "run_times": ["melt and quench of 2 cells with the learned potential PET-MAD, 64 runs (160 atoms): 1,966 to 6,242 s each on 4 vCPUs (AMD EPYC, Intel Xeon).", "r²SCAN relaxation, 128 runs (160 atoms): 118 to 1,112 s each on 16 vCPUs (AMD EPYC, Intel Xeon).", "HSE06 single point, 4 runs (160 atoms): 519 to 1,405 s each on 16 vCPUs (AMD EPYC, Intel Xeon)."]}